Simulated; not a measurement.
{"formula": "C4H20N18O2", "space_group": "P-1", "property": "orbital make-up of the electronic states", "method": {"name": "r²SCAN+rVV10, with Löwdin's projections of the states", "program": "our DFT code", "known_error": "In our tests on 61 crystals, our DFT code and VASP agreed within 0.05 eV on a centre and 1 point on a share nine times in ten, but another choice of orbitals often changes a share by 10 to 60% of itself, and typically moves a centre by 0.1 eV, or by 0.3 for an early metal's d and 0.7 for a metal's p."}, "notes": ["Our DFT code projects the states on free atoms' orbitals, made orthogonal by Löwdin's method, and our own script averages over energy, so counts and shares are approximate.", "A shell's centre is the mean energy of the middle 80% of its filled states, over all its element's atoms, and its marks are the means around their 10% and 90% points. Its count includes its share of the bonds, so a formally empty shell has one too.", "Energies are from the valence-band top, and states are counted down to −12 eV. A shell may have gaps between its marks, so its centre is a mean and needn't be a level. Weight in a distant band can pull a mark far out, and the centre too.", "The shares of the highest filled and the lowest empty state are means over any states that are degenerate with them. Those within 0.3 eV can differ, since a flatter band nearby can outweigh that state.", "The rest of the states lies in shells that aren't named, such as most elements' outer s, or in no orbital, as between the atoms.", "The remaining notes are on the crystal's structure and ground state.", "In a crystal of molecules, the gap in r²SCAN+rVV10 was typically 35 to 45% narrower than by G₀W₀ in our tests."], "caution": "Some of these results are doubtful; see the notes after them.", "structure": {"cell": {"a": 7.493, "b": 7.369, "c": 7.949, "alpha": 79.93, "beta": 68.85, "gamma": 61.81}, "sites": [["C", "2i", 0.0615, 0.4313, 0.4239], ["C", "2i", 0.4112, 0.7018, 0.312], ["H", "2i", 0.0968, 0.8949, 0.3617], ["H", "2i", 0.0828, 0.7101, 0.1558], ["H", "2i", 0.2074, 0.823, 0.7008], ["H", "2i", 0.2068, 0.1594, 0.9787], ["H", "2i", 0.2051, 0.8492, 0.0354], ["H", "2i", 0.2581, 1.0146, 0.602], ["H", "2i", 0.2686, 0.4733, 0.7768], ["H", "2i", 0.398, 0.9912, 0.8424], ["H", "2i", 0.4097, 0.4698, 0.9152], ["H", "2i", 0.4417, 0.2866, 0.516], ["O", "2i", 0.2419, 0.0736, 0.8788], ["N", "2i", 0.0137, 0.5767, 0.7026], ["N", "2i", 0.1526, 0.2775, 0.1843], ["N", "2i", 0.2306, 0.899, 0.5809], ["N", "2i", 0.2253, 0.7777, 0.2819], ["N", "2i", 0.2191, 0.7261, 0.1226], ["N", "2i", 0.2671, 0.296, 0.3909], ["N", "2i", 0.3193, 0.2019, 0.2397], ["N", "2i", 0.4179, 0.7617, 0.4577], ["N", "2i", 0.4094, 0.4354, 0.7974]], "relaxed_in": "r²SCAN+rVV10", "starting_structure": "a calculated one from the Materials Cloud three-dimensional crystals database, as copied in the data set Massive Atomic Diversity"}, "values": {"filled_shells": {"C 2p": {"electrons_per_atom": 2.1, "centre_eV": -6.08, "lower_mark_eV": -10.5, "upper_mark_eV": -1.5}, "H 1s": {"electrons_per_atom": 0.5, "centre_eV": -7.01, "lower_mark_eV": -9.7, "upper_mark_eV": -2.8}, "O 2p": {"electrons_per_atom": 5.0, "centre_eV": -3.26, "lower_mark_eV": -7.0, "upper_mark_eV": -1.1}, "N 2p": {"electrons_per_atom": 3.6, "centre_eV": -4.43, "lower_mark_eV": -9.4, "upper_mark_eV": -0.6}}, "shares_within_0.3_eV_of_the_valence_band_top_percent": {"N 2p": 82, "O 2p": 7, "C 2p": 4, "H 1s": 4, "the rest": 2}, "shares_within_0.3_eV_of_the_conduction_band_bottom_percent": {"N 2p": 63, "C 2p": 31, "H 1s": 1, "the rest": 5}, "shares_of_the_highest_filled_state_percent": {"N 2p": 77, "O 2p": 16, "H 1s": 4, "C 2p": 1, "the rest": 3}, "shares_of_the_lowest_empty_state_percent": {"N 2p": 61, "C 2p": 31, "H 1s": 2, "the rest": 6}}, "ground_state": {"method": "r²SCAN+rVV10", "program": "our DFT code", "energy_above_hull_meV_per_atom": 198, "magnetic_order": "none"}, "notes_on_the_results": {"notes": ["What a shell has below the lowest energy that is counted, as in the 2s bands of N, O and F, is left out, so its count can be short. That limit may run through a band here, so the marks and centres of C 2p may depend on it.", "The remaining notes are on the crystal's structure and ground state.", "The crystal's relaxation moved far from the starting structure."]}, "run_times": {"this_property": ["Our DFT code, r²SCAN+rVV10 single point with density of states (44 atoms, 4×4×4 k-mesh, 648-point k-mesh for the density of states): 1.8 min on 16 vCPUs (Intel Xeon)."]}}